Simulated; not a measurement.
{"formula": "MnScO3", "space_group": "P2_1/c", "property": "Bader charges", "method": {"name": "r²SCAN+U (U = 1.7 eV on Mn), with Bader's analysis of the density", "program": "our DFT code", "known_error": "In our tests on over 100 crystals, our DFT code's and VASP's mean charges of an element differed by 0.01 e in the median, and by about 0.3 e at most, in perchlorates, where our DFT code's match a calculation with all the electrons."}, "notes": ["A Bader charge is not an oxidation state: in a salt it's usually smaller, and in an alloy it also counts how the atoms share the space.", "Our own script averages the atoms' charges, and gives any maximum of the density on a bond between two like atoms of a non-metal or metalloid to those atoms.", "The remaining notes are on the crystal's structure and ground state.", "A real form can lie above another if it is made at high pressure or temperature. DFT can also misrank two forms, as r²SCAN puts rutile above anatase, and hcp Co above bcc.", "In our tests on oxides, the gap in r²SCAN with a U missed measured ones by 0.5 eV on average, and was about as often too wide as too narrow.", "r²SCAN+U can choose the wrong magnetic order, or give one to a crystal that really has none."], "caution": "The crystal's structure or ground state is in some doubt; see the notes after the results.", "values": {"mean_charges_e": {"Mn": 1.82, "Sc": 2.1, "O": -1.31}, "mean_basin_volumes_Å3": {"Mn": 7.9, "Sc": 8.5, "O": 12.1}}, "structure": {"cell": {"a": 5.058, "b": 5.372, "c": 8.958, "beta": 120.02}, "sites": [["Mn", "2a", 0, 0, 0], ["Mn", "2d", 0.5, 0, 0.5], ["Sc", "4e", 0.205, 0.0726, 0.73], ["O", "4e", 0.1299, 0.1879, 0.4485], ["O", "4e", 0.197, 0.6804, 0.4016], ["O", "4e", 0.4239, 0.0758, 0.2732]], "relaxed_in": "r²SCAN+U (U = 1.7 eV on Mn)", "starting_structure": "a calculated one from the Materials Project"}, "ground_state": {"method": "r²SCAN+U", "program": "our DFT code", "energy_above_hull_meV_per_atom": 51, "magnetic_order": "ferromagnetic", "kind_of_order_is_decided_in_this_method": false}, "notes_on_the_results": {"notes": ["The remaining notes are on the crystal's structure and ground state.", "The crystal lies 51 meV per atom above another structure of this formula, one from the Materials Project in space group P6_3cm.", "The magnetic order is undecided, since the lowest states are too close to rank with confidence.", "The gap depends on the order: in r²SCAN+U and on the same k-points, another state, with opposed spins and no net moment, has a gap that is 0.35 eV wider."]}, "run_times": {"this_property": ["Our DFT code, r²SCAN+U single point with Bader charges (20 atoms, 200 k-points, spin-polarised): 35 s on 16 vCPUs (AMD EPYC)."]}}